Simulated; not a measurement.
{"material": "amorphous SiO₂/largely crystalline HfO₂ with an oxide layer of 75% Ta and 25% Nb", "family": "dipole layers between amorphous silica and largely crystalline hafnia", "design": {"dopant": "Ta", "codopant": "Nb", "share": 25}, "added_cations_1e14_per_cm2": {"Nb": 1.81, "Ta": 5.44}, "method": "Learned potentials made this structure. NEP89 quenched the two films, and PET-MAD relaxed them, and then, with every mass set to 25 u, melted the middle of the stack at 5000 K, held it at 3200 K for 4.5 ps, cooled it to 1400 K in 9 ps and then to 100 K, and relaxed it. r²SCAN at 500 eV (PAW, Γ point, dipole correction) then relaxed it for up to 12 steps, towards 0.12 eV/Å. Atoms tagged 0 stayed where the potentials put them, and those tagged 2 moved as one body. The undoped stacks' and crystalline oxides' values were calculated beforehand in the DFT code, with the same PAW files. A threshold shift is the vacuum step of a blank, which is the same stack with a layer of HfO₂, less this stack's.", "check_against_measurements": "This method missed its check: for six elements, differences between mean shifts were 0.32 V off, where 0.25 was allowed and predicting no change gives 0.44. That supports a large change's direction, and not its size. The other quantities are unchecked. No measured shift was compared for Nb.", "limits": "There is no silicon channel, gate metal or fixed charge, and the layer was put at the interface by hand. The potentials have no explicit long-range electrostatics. PET-MAD's energies favour large dipoles more than r²SCAN's do, so it probably exaggerates differences between layers. The slab's free faces can set its gap. The melt's height is fixed by an assumed volume for each oxide, which the added thickness mostly repeats.", "note": "This is one small glass. Its step scatters from glass to glass by 0.6 to 1.2 V, depending on the layer, so only the mean of many is a prediction. A state's shares are as the DFT code divides it among the atoms, and another division would give other shares.", "zero_of_the_shifts": "The blank only adds HfO₂ to HfO₂, which should shift nothing, yet its vacuum step lies 0.26 ± 0.05 V from that of the stack with no layer, for an unknown cause. So the zero of these shifts is unsure by about that much, and those from the blank were mostly more negative than the measured ones. This layer's mean shift is negative from the blank and positive from the stack with no layer, so the calculation doesn't show which way it moves a threshold.", "threshold_shift_of_all_cells_V": {"mean": -0.196, "standard_error": 0.076, "cells": 127, "mean_from_the_stack_with_no_layer": 0.067}, "r2SCAN": {"vacuum_step_hafnia_less_silica_eV": -0.634, "slab_gap_eV": 3.319, "highest_filled_state_shares": {"O": 0.95, "Si": 0.01, "Hf": 0.03, "Ta": 0.01, "Nb": 0.0}, "lowest_empty_state_shares": {"O": 0.32, "Si": 0.0, "Hf": 0.07, "Ta": 0.01, "Nb": 0.59}, "threshold_shift_V": 0.087, "largest_force_left_eV_per_angstrom": 0.103, "dopants": {"Nb": {"effective_coordination_number": 5.29, "oxygen_bond_angstrom": 1.976, "share_of_its_oxygens_on_Si": 0.1, "share_of_its_oxygens_on_Hf": 0.8}, "Ta": {"effective_coordination_number": 5.28, "oxygen_bond_angstrom": 1.955, "share_of_its_oxygens_on_Si": 0.24, "share_of_its_oxygens_on_Hf": 0.6}}, "Si_O_Si_bridges": 44, "oxygens_on_one_Si": 9, "O_O_bonds": 0}, "structure_from_the_learned_potentials": {"cell_angstrom": [10.5, 10.5, 30.0], "elements": "O O Si Si O O O O O Si O O O Si Si Si O O Si O Si O O Si O Si O Si O O O O O O O Si Si O Si O Si Si Si O O O Si Si O Si O O O O Si O O Si O O O O O O Si O O O O O Si O Hf O O O O Hf Hf Hf O O O O O Hf O Hf O Hf O O O O Hf Hf O O Hf O O O Hf Hf Hf O O O O Hf O O Hf O O Hf Hf O O O O O O O O Hf O Hf O O O O Hf O O O Hf Hf O Hf O O Hf O Ta Ta O O O O O O O O O O Ta O Ta O O Ta Nb O O O O Ta O O O Nb", "tags": "0101110001010011111010110011101101100000001000010100000110111011010100112212122211112121211122221212111212221122211211221221111211121221222112121111111111111111111111111111", "positions_angstrom": [[4.548, 9.423, 6.388], [9.808, 3.484, 9.479], [1.286, 8.733, 8.997], [0.659, 2.661, 9.789], [2.142, 6.771, 17.064], [3.284, 0.9, 10.663], [8.358, 1.677, 8.558], [8.595, 7.397, 7.851], [8.01, 4.345, 7.663], [4.198, 6.605, 10.344], [7.079, 8.586, 5.898], [0.628, 1.54, 11.014], [4.397, 6.359, 8.775], [4.321, 5.8, 7.278], [5.211, 8.303, 12.413], [6.024, 3.291, 14.581], [8.745, 8.583, 10.233], [8.716, 4.86, 12.812], [9.506, 5.892, 11.86], [0.946, 1.65, 8.54], [9.329, 7.328, 9.324], [2.76, 8.645, 8.309], [5.871, 1.179, 9.764], [4.573, 4.233, 11.93], [8.089, 6.135, 5.672], [7.242, 4.876, 6.319], [6.858, 8.303, 12.24], [4.382, 1.834, 9.878], [4.859, 9.828, 12.865], [6.336, 0.711, 5.416], [4.606, 8.068, 10.9], [2.624, 6.295, 10.602], [6.229, 2.314, 7.455], [4.458, 7.363, 13.497], [5.11, 5.577, 11.195], [0.662, 1.818, 6.929], [0.393, 9.435, 6.322], [3.767, 2.085, 8.39], [6.037, 2.273, 5.858], [2.039, 2.406, 6.353], [8.977, 3.139, 8.127], [6.831, 1.205, 8.456], [1.855, 0.376, 11.126], [0.237, 0.528, 6.023], [6.647, 10.227, 7.835], [4.456, 2.57, 5.717], [3.451, 2.866, 6.972], [8.406, 8.574, 11.849], [1.895, 8.942, 5.88], [1.942, 4.985, 11.255], [9.952, 2.892, 6.844], [6.951, 3.549, 5.346], [3.434, 4.455, 7.255], [9.718, 8.455, 5.729], [8.378, 7.651, 6.264], [4.61, 3.141, 10.742], [1.751, 3.784, 10.138], [3.227, 8.516, 6.735], [8.953, 10.021, 12.457], [0.539, 5.389, 11.892], [1.534, 0.116, 12.694], [3.613, 6.975, 6.408], [10.057, 4.384, 15.192], [1.85, 5.713, 14.802], [6.135, 9.835, 6.338], [9.01, 6.034, 10.286], [0.512, 7.299, 9.173], [9.332, 7.394, 12.477], [0.296, 9.447, 7.935], [5.799, 5.492, 6.712], [9.035, 3.852, 14.069], [1.406, 9.544, 10.367], [1.524, 0.081, 23.124], [5.359, 8.835, 22.645], [6.888, 7.289, 17.24], [0.156, 0.084, 24.597], [3.808, 3.821, 20.672], [9.361, 1.83, 24.224], [1.524, 7.081, 23.123], [9.361, 8.829, 24.227], [1.252, 7.115, 20.993], [7.312, 0.623, 17.489], [6.717, 10.263, 21.007], [1.376, 8.788, 19.074], [5.404, 7.084, 24.603], [5.721, 5.477, 17.247], [8.216, 0.08, 24.653], [5.262, 5.522, 20.507], [2.636, 1.831, 22.84], [10.426, 5.24, 20.549], [3.937, 7.105, 20.643], [6.104, 1.659, 13.616], [0.157, 7.083, 24.598], [8.216, 3.581, 24.651], [4.108, 8.829, 24.228], [6.773, 7.081, 23.129], [4.051, 0.197, 20.45], [0.109, 5.336, 22.64], [2.58, 10.445, 18.968], [7.884, 1.831, 22.841], [6.589, 3.51, 17.694], [9.335, 6.993, 20.319], [7.83, 3.563, 19.43], [1.524, 3.581, 23.124], [3.145, 7.246, 15.071], [8.215, 7.08, 24.654], [5.404, 0.082, 24.602], [7.885, 5.332, 22.84], [5.361, 2.15, 15.729], [4.854, 2.092, 20.643], [7.887, 8.83, 22.841], [5.405, 3.582, 24.603], [4.108, 5.33, 24.229], [9.276, 0.031, 20.782], [1.264, 3.488, 20.903], [4.109, 1.829, 24.23], [5.2, 8.813, 20.511], [6.41, 7.185, 21.042], [0.11, 8.835, 22.641], [5.358, 5.335, 22.646], [4.07, 2.439, 18.632], [0.156, 3.582, 24.596], [2.964, 3.582, 24.651], [4.566, 0.212, 17.595], [3.238, 0.975, 14.55], [10.454, 1.796, 20.535], [6.41, 3.693, 20.98], [6.773, 0.08, 23.13], [8.948, 1.774, 19.1], [6.332, 9.186, 18.834], [9.244, 3.534, 20.955], [2.964, 0.08, 24.652], [2.539, 7.074, 19.125], [0.109, 1.836, 22.638], [2.637, 8.831, 22.837], [1.301, 0.072, 20.895], [9.36, 5.33, 24.226], [6.772, 3.581, 23.129], [5.358, 1.836, 22.645], [8.544, 6.868, 18.392], [3.904, 8.628, 18.634], [2.963, 7.08, 24.65], [10.425, 8.784, 20.507], [2.636, 5.331, 22.839], [5.069, 0.384, 14.408], [5.366, 8.829, 17.078], [4.184, 5.409, 18.626], [5.533, 4.594, 15.534], [9.671, 2.494, 13.302], [7.651, 3.399, 14.726], [6.14, 9.732, 15.558], [5.443, 3.94, 13.196], [9.946, 6.553, 17.012], [4.657, 7.112, 16.461], [6.848, 5.534, 19.109], [1.616, 8.507, 14.665], [10.231, 0.738, 13.116], [8.938, 8.971, 18.861], [7.848, 0.028, 19.382], [1.792, 0.05, 17.093], [1.786, 3.951, 17.271], [2.015, 10.208, 15.322], [0.868, 5.398, 16.342], [1.546, 5.298, 19.298], [6.443, 1.697, 19.502], [2.994, 4.399, 12.334], [3.724, 9.223, 15.719], [5.797, 1.706, 17.543], [1.546, 1.851, 19.087], [9.268, 4.889, 18.836], [0.11, 0.36, 14.834], [2.476, 3.555, 19.069]]}, "structure_after_r2SCAN": {"cell_angstrom": [10.5, 10.5, 30.0], "elements": "O O Si Si O O O O O Si O O O Si Si Si O O Si O Si O O Si O Si O Si O O O O O O O Si Si O Si O Si Si Si O O O Si Si O Si O O O O Si O O Si O O O O O O Si O O O O O Si O Hf O O O O Hf Hf Hf O O O O O Hf O Hf O Hf O O O O Hf Hf O O Hf O O O Hf Hf Hf O O O O Hf O O Hf O O Hf Hf O O O O O O O O Hf O Hf O O O O Hf O O O Hf Hf O Hf O O Hf O Ta Ta O O O O O O O O O O Ta O Ta O O Ta Nb O O O O Ta O O O Nb", "tags": "0101110001010011111010110011101101100000001000010100000110111011010100112212122211112121211122221212111212221122211211221221111211121221222112121111111111111111111111111111", "positions_angstrom": [[4.548, 9.423, 6.388], [9.824, 3.49, 9.468], [1.286, 8.733, 8.997], [0.688, 2.685, 9.779], [2.473, 6.873, 16.926], [3.322, 0.886, 10.636], [8.358, 1.677, 8.558], [8.595, 7.397, 7.851], [8.01, 4.345, 7.663], [4.266, 6.629, 10.342], [7.079, 8.586, 5.898], [0.684, 1.566, 11.001], [4.397, 6.359, 8.775], [4.321, 5.8, 7.278], [5.381, 8.365, 12.314], [6.246, 3.384, 14.486], [8.829, 8.648, 10.196], [8.816, 4.96, 12.825], [9.59, 5.956, 11.833], [0.946, 1.65, 8.54], [9.339, 7.351, 9.317], [2.76, 8.645, 8.309], [5.886, 1.175, 9.763], [4.635, 4.233, 11.888], [8.089, 6.135, 5.672], [7.242, 4.876, 6.319], [7.019, 8.302, 12.179], [4.402, 1.831, 9.864], [5.075, 9.909, 12.71], [6.336, 0.711, 5.416], [4.747, 8.093, 10.818], [2.692, 6.343, 10.634], [6.229, 2.314, 7.455], [4.647, 7.43, 13.398], [5.172, 5.582, 11.17], [0.662, 1.818, 6.929], [0.393, 9.435, 6.322], [3.767, 2.085, 8.39], [6.037, 2.273, 5.858], [2.039, 2.406, 6.353], [8.977, 3.139, 8.127], [6.831, 1.205, 8.456], [1.891, 0.388, 11.106], [0.237, 0.528, 6.023], [6.647, 10.227, 7.835], [4.456, 2.57, 5.717], [3.451, 2.866, 6.972], [8.552, 8.641, 11.823], [1.895, 8.942, 5.88], [2.012, 5.0, 11.226], [9.952, 2.892, 6.844], [6.951, 3.549, 5.346], [3.434, 4.455, 7.255], [9.718, 8.455, 5.729], [8.378, 7.651, 6.264], [4.634, 3.16, 10.685], [1.792, 3.809, 10.096], [3.227, 8.516, 6.735], [9.077, 10.076, 12.451], [0.598, 5.39, 11.834], [1.632, 0.169, 12.688], [3.613, 6.975, 6.408], [10.283, 4.482, 15.135], [2.07, 5.844, 14.669], [6.135, 9.835, 6.338], [9.009, 6.071, 10.288], [0.512, 7.299, 9.173], [9.51, 7.472, 12.422], [0.296, 9.447, 7.935], [5.799, 5.492, 6.712], [9.242, 3.941, 14.037], [1.412, 9.555, 10.363], [1.959, 0.23, 22.923], [5.794, 8.984, 22.444], [7.251, 7.437, 17.026], [0.591, 0.233, 24.396], [4.224, 3.96, 20.506], [9.796, 1.979, 24.023], [1.958, 7.23, 22.922], [9.796, 8.978, 24.026], [1.672, 7.276, 20.793], [7.689, 0.776, 17.284], [7.15, 10.405, 20.801], [1.791, 8.945, 18.875], [5.839, 7.232, 24.402], [6.078, 5.624, 17.062], [8.651, 0.229, 24.451], [5.682, 5.663, 20.321], [3.071, 1.98, 22.639], [10.821, 5.389, 20.357], [4.362, 7.242, 20.468], [6.464, 1.678, 13.495], [0.592, 7.232, 24.396], [8.651, 3.73, 24.45], [4.543, 8.978, 24.027], [7.208, 7.23, 22.928], [4.483, 0.342, 20.253], [0.544, 5.485, 22.439], [3.009, 10.596, 18.763], [8.319, 1.98, 22.64], [6.95, 3.652, 17.496], [9.755, 7.142, 20.119], [8.251, 3.7, 19.207], [1.959, 3.73, 22.922], [3.379, 7.378, 15.004], [8.65, 7.229, 24.453], [5.839, 0.231, 24.4], [8.32, 5.481, 22.639], [5.585, 2.248, 15.575], [5.272, 2.24, 20.463], [8.322, 8.979, 22.64], [5.84, 3.731, 24.402], [4.543, 5.479, 24.028], [9.695, 0.183, 20.578], [1.681, 3.636, 20.701], [4.544, 1.978, 24.029], [5.624, 8.956, 20.32], [6.848, 7.329, 20.829], [0.544, 8.984, 22.439], [5.793, 5.484, 22.445], [4.476, 2.577, 18.462], [0.591, 3.731, 24.394], [3.398, 3.73, 24.45], [4.949, 0.334, 17.425], [3.515, 1.102, 14.331], [10.864, 1.93, 20.338], [6.837, 3.838, 20.764], [7.208, 0.229, 22.928], [9.359, 1.913, 18.889], [6.746, 9.315, 18.635], [9.652, 3.674, 20.74], [3.399, 0.229, 24.451], [2.941, 7.219, 18.972], [0.544, 1.984, 22.437], [3.072, 8.98, 22.636], [1.718, 0.217, 20.706], [9.795, 5.479, 24.024], [7.207, 3.73, 22.928], [5.792, 1.985, 22.444], [8.906, 7.034, 18.216], [4.307, 8.759, 18.464], [3.398, 7.229, 24.449], [10.841, 8.939, 20.305], [3.071, 5.48, 22.638], [5.35, 0.466, 14.249], [5.738, 8.945, 16.9], [4.578, 5.533, 18.455], [5.77, 4.728, 15.377], [9.872, 2.605, 13.256], [7.864, 3.47, 14.692], [6.471, 9.828, 15.366], [5.547, 3.88, 13.103], [10.288, 6.74, 16.828], [4.985, 7.251, 16.312], [7.256, 5.681, 18.892], [1.873, 8.636, 14.567], [10.34, 0.815, 13.134], [9.346, 9.118, 18.662], [8.258, 0.173, 19.174], [2.177, 0.252, 16.918], [2.144, 4.074, 17.125], [2.304, 10.362, 15.145], [1.15, 5.503, 16.219], [1.947, 5.446, 19.136], [6.856, 1.83, 19.307], [3.06, 4.395, 12.299], [4.03, 9.377, 15.534], [6.165, 1.843, 17.37], [1.957, 1.991, 18.914], [9.684, 5.038, 18.625], [0.314, 0.464, 14.827], [2.868, 3.699, 18.901]]}, "run_times": ["melt and quench of 2 cells with the learned potential PET-MAD, 64 runs (172 atoms): 3,466 to 6,627 s each on 4 vCPUs (AMD EPYC, Intel Xeon).", "r²SCAN relaxation, 128 runs (172 atoms): 137 to 808 s each on 16 vCPUs (AMD EPYC, Intel Xeon).", "HSE06 single point, 4 runs (172 atoms): 474 to 618 s each on 16 vCPUs (AMD EPYC)."]}